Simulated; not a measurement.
{"formula": "CoPdO2", "space_group": "R-3m", "property": "core-level shift in X-ray photoemission", "of": {"line": "Co 2p", "reference": "CoTe₂, in space group 164"}, "method": {"name": "r²SCAN without a U or spin–orbit coupling, with a core electron lifted to the Fermi level on one atom in a supercell of 64 atoms, and the valence electrons relaxed (ΔSCF). Our own script subtracts the reference crystal's result", "program": "VASP 6.6.1", "known_error": "In our tests on 43 lines of metals it missed the measured shifts by 0.3 eV on average, and Pd's and Pt's in intermetallics were about 0.6 too high."}, "notes": ["A positive shift is a higher binding energy than the reference's. The initial-state part is from the level's depth in the ground state, and the screening part is positive where the hole is screened less well than in the reference. Satellites, vibrations and surfaces are left out.", "The level's depth is from the crystal's own cell, and the screening part from two runs of the supercell with the same settings, with the hole and without. There the hole's atom is a species of its own, and the others may have softer PAW files.", "The reference was calculated at its structure as relaxed in r²SCAN+rVV10."], "caution": "The crystal's structure or ground state is in some doubt; see the notes after the results.", "structure": {"cell": {"a": 2.829, "c": 17.764}, "sites": [["Co", "3a", 0, 0, 0], ["Pd", "3b", 0, 0, 0.5], ["O", "6c", 0, 0, 0.3877]], "relaxed_in": "r²SCAN+U (U = 2.3 eV on Co)", "starting_structure": "a calculated one from the Materials Project"}, "values": {"binding_energy_from_the_fermi_level_eV": 779.68, "binding_energy_shift_eV": 1.62, "initial_state_part_eV": 1.21, "screening_part_eV": 0.42, "counted_from": "the Fermi level", "reference_counted_from": "the Fermi level"}, "ground_state": {"method": "r²SCAN+U", "program": "our DFT code", "energy_above_hull_meV_per_atom": 0, "magnetic_order": "none"}, "notes_on_the_results": {"notes": ["The remaining notes are on the crystal's structure and ground state.", "The crystal comes out as a metal with its U, which suits insulators: a U favours moments, and an order of charges or orbitals that would open a gap can be missed."]}, "run_times": {"this_property": ["VASP, r²SCAN ground state with its core levels, 2 runs: 1.9 min (3 atoms, 3,600 k-points) and 1.9 min (4 atoms, 5,776 k-points) on 16 vCPUs.", "VASP, r²SCAN ΔSCF core-level binding energy from a ground state and a core-hole run, 2 runs: 18 min (54 atoms, 25 k-points) and 23 min (64 atoms, 50 k-points) on 16 vCPUs (AMD EPYC).", "Together these used 12 vCPU-hours.", "Its runs, timed or not, include those on its reference."]}}